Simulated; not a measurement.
{"formula": "BaFeI4", "space_group": "I4_122", "property": "electric field gradients and quadrupole couplings", "method": {"name": "r²SCAN+U+rVV10 (U = 2.5 eV on Fe)", "program": "dft", "known_error": "In our tests on 74 crystals, none a known magnet or with a U, 83 quadrupole couplings lay typically 10% from the measured ones, but small ones can be far off, and in four salts with nearly degenerate d orbitals Fe's Mössbauer splittings were mostly 1.6 to 3 times too large."}, "notes": ["The gradients are for atoms at rest. Vzz is the tensor's principal value of largest size. A coupling is the size of eQVzz/h, for the isotope's tabulated quadrupole moment Q (Stone, IAEA, INDC(NDS)-0833, 2021).", "Spin–orbit coupling is left out, which can move the gradients at and beside I. In our tests it moved some heavy elements' by next to nothing, and Bi's in Bi₂Se₃ by over half.", "The gradients are those of the magnetic state, whose order, uneven filling of the orbitals or slight distortion can give a site a gradient or an asymmetry that the structure's symmetry forbids. Where it makes a site's atoms differ, the largest is given. An NQR line leaves out the hyperfine field of that order, which would split it.", "The remaining notes are on the crystal's structure and ground state.", "In our tests on five chlorides and bromides, the gap in r²SCAN with a U was up to 1.5 eV too narrow.", "r²SCAN+U+rVV10 can choose the wrong magnetic order, or give one to a crystal that really has none.", "With a U, an order of the d orbitals can distort a crystal far more than it really does."], "caution": "Some of these results are doubtful; see the notes after them.", "values": {"sites": {"Ba": {"Vzz_1e21_V_per_m2": 0.81, "asymmetry": 0.93, "isotope": "137Ba", "quadrupole_coupling_size_MHz": 4.62, "highest_NQR_line_MHz": 2.62}, "Fe": {"Vzz_1e21_V_per_m2": 19.8, "asymmetry": 0.16}, "I": {"Vzz_1e21_V_per_m2": 24.2, "asymmetry": 0.51, "Vzz_axis": "towards a neighbouring Fe", "isotope": "127I", "quadrupole_coupling_size_MHz": 403, "highest_NQR_line_MHz": 115}}}, "structure": {"cell": {"a": 10.909, "c": 9.339}, "sites": [["Ba", "4a", 0, 0, 0], ["Fe", "4b", 0, 0, 0.5], ["I", "16g", 0.0045, 0.1862, 0.3194]], "relaxed_in": "r²SCAN+U+rVV10 (U = 2.5 eV on Fe)", "starting_structure": "a guess, made by putting other elements into a known structure and scaling its cell"}, "ground_state": {"method": "r²SCAN+U+rVV10", "program": "dft", "energy_above_hull_meV_per_atom": 82, "magnetic_order": "antiferromagnetic"}, "notes_on_the_results": {"notes": ["By Löwdin's projections, I's p orbital along the axis of Vzz holds 1.72 electrons, and the two across it 1.87 each on average. These counts move charge from anions to cations, so they compare only between sites with like neighbours, and to about 0.03 electron. In our tests an imbalance of under 0.2 electron followed the gradient poorly.", "Where the asymmetry is near 1, Vzz's sign and axis say little.", "The remaining notes are on the crystal's structure and ground state.", "The crystal's structure is within 0.1 Å of space group I4_1/amd.", "The crystal's relaxation began in space group I4_1/amd with 12 atoms in the primitive cell, and didn't keep that symmetry.", "The electrons with a U may settle in several states, and this is the lowest that a search found in this cell."]}, "run_times": {"this_property": ["r²SCAN+U+rVV10 single point with electric field gradients (12 atoms, 4×4×4 k-mesh, spin-polarised): 1.8 min on 16 vCPUs (Intel Xeon).", "r²SCAN+U+rVV10 single point (12 atoms, 4×4×4 k-mesh, spin-polarised): 2.4 min on 16 vCPUs (Intel Xeon).", "Together these used 66 vCPU-minutes."]}}